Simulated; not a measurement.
{"formula": "Cu12Sb4S13", "space_group": "I-43m", "property": "relaxed structure and ground state", "method": {"name": "r²SCAN+D4", "program": "dft", "in_general": "The crystal is relaxed with density functional theory in a plane-wave PAW code, using r²SCAN+D4, with spin. That is r²SCAN, a meta-GGA functional, with the D4 correction for dispersion forces. DFT starts from a learned potential's guess (PET-MAD or PET-OMat) where that lies near the starting structure, and from the starting structure too where the guess goes far. A few collinear magnetic orders are tried wherever a moment survives, and the relaxation keeps the starting symmetry unless such an order lowers it. All this is at 0 K, for perfectly ordered crystals, without zero-point energy, spin–orbit coupling or a Hubbard U. D4 adds an attraction between pairs of atoms, whose strength goes by their elements, their numbers of neighbours and their estimated charges, and a term for triples. For many elements the pairs' strength can change abruptly with the number of neighbours, which put steps of up to 40 meV per atom in the energies of their measured crystals as we scaled the cells. Such steps turned up with Be, Na, Mg, K, Ca, Cr, Mn, Fe, Co, Ni, Rb, Sr, Tc, Ru, Pd, In, Sn, Cs, Ba, Eu, Re, Os, Tl and Pb, though seldom with some of them. Smaller ones, of up to about 7 meV per atom, also turned up with some of the other elements, most often Mo and W.", "caveats": ["The ground state's runs didn't search the filling of the open d or f shell, so a state of lower energy, perhaps with a gap, may have been missed."]}, "structure": {"cell": {"a": 10.25}, "sites": [["Cu", "12d", 0.25, 0.5, 0], ["Cu", "12e", 0.2221, 0, 0], ["Sb", "8c", 0.2274, 0.2274, 0.2274], ["S", "2a", 0, 0, 0], ["S", "24g", 0.1165, 0.1165, 0.635]], "relaxed_in": "r²SCAN+D4", "starting_structure": "a measured one from the Crystallography Open Database", "before_relaxation": {"space_group": "I-43m", "cell": {"a": 10.329}, "sites": [["Cu", "12d", 0.25, 0.5, 0], ["Cu", "12e", 0.2178, 0, 0], ["Sb", "8c", 0.2313, 0.2313, 0.2313], ["S", "2a", 0, 0, 0], ["S", "24g", 0.116, 0.116, 0.6369]]}}, "values": {"volume_Å3_per_atom": 18.56, "density_g_per_cm3": 5.14, "formation_energy_eV_per_atom": -0.309, "band_gap_eV": 0.0, "magnetic_order": "ferromagnetic", "net_spin_moment_μB_per_formula_unit": 1.96, "largest_atomic_spin_moment_μB": 0.15}, "measured": ["Measured at 295 K: a = 10.329 Å (Pfitzner et al., Acta Crystallographica B, 1997; COD 2101864). The relaxed volume is 2.3% smaller. In the measured cell, the relaxed fractional coordinates put every atom within 0.07 Å of its measured place."], "notes_on_the_results": {"notes": ["Relaxed Cu₁₂Sb₄S₁₃: space group I-43m, 29 atoms in the primitive cell, 18.56 Å³ per atom, 5.14 g/cm³", "Neighbours: Cu1 has 4 S at 2.28 Å [CuS₄ tetrahedron]. Cu2 has 3 S (2 at 2.23 and 1 at 2.28 Å) [distorted CuS₃ trigonal plane]. Sb has 3 S at 2.45 Å [SbS₃ trigonal pyramid]. S1 has 6 Cu at 2.28 Å. S2 has 3 Cu (1 at 2.23 and 2 at 2.28 Å) and 1 Sb at 2.45 Å. The shortest Cu–Cu distance is 3.22 Å and Cu–Sb 3.30 Å.", "Formation energy: −0.309 eV per atom, from fcc Cu (space group Fm-3m), rhombohedral Sb (space group R-3m) and orthorhombic S₈ (space group Fddd).", "Magnetism: ferromagnetic, with a net moment of 1.96 μB per formula unit (μ₀M = 0.042 T). The moments within atomic spheres, whose radii are about 0.4 of each atom's shortest bond and so grow with it, are Cu1 0.15, Cu2 0.04, S2 0.04 μB. DFT often gives a metal weak moments that the real one lacks, so these may not be real.", "This is the lowest state found from 14 collinear starts. On the structure relaxed from parallel spins, rougher runs with fewer k-points give the states these energies in meV per magnetic atom: parallel, 0; no moments, +4.5. With the full k-points, and relaxed only where that promised a gain, the best other state lies 5.6 meV per magnetic atom higher. The atoms that count as magnetic here are half of the Cu.", "Band gap (r²SCAN+D4): none, so it is a metal. Its Fermi level lies about 0.2 eV below a gap of about 1.2 eV, with 2 holes between them for every 29 atoms. The density of states at the Fermi level, averaged over about 0.1 eV, is 0.60 per eV per atom. Its spin polarisation is 63%, in favour of the minority spin. It is on the verge of being a half-metal, and isn't counted as one: the majority spin has a gap of 1.44 eV, with the Fermi level within 0.05 eV of its lower edge."]}, "run_times": {"this_calculation": ["r²SCAN+D4 single point, 7 runs (29 atoms): from 44 s (4×4×4 k-mesh, light settings) to 2.8 min (3×3×3 k-mesh, spin-polarised, light settings) on 4 vCPUs (Intel Xeon), summing to 14 min.", "r²SCAN+D4 single point, 15 runs: from 18 s to 5.8 min (both of those: 29 atoms, 4×4×4 k-mesh, spin-polarised, light settings) on 16 vCPUs, summing to 25 min.", "r²SCAN+D4 relaxation (29 atoms, 5×5×5 k-mesh, spin-polarised, 6 steps): 2.5 min on 16 vCPUs (AMD EPYC).", "r²SCAN+D4 single point with band energies, 3 runs (29 atoms, 6×6×6 k-mesh, spin-polarised): from 1.7 min (bands at 31 k-points) to 2.1 min (bands at 23 k-points) on 16 vCPUs (AMD EPYC), summing to 5.8 min.", "Together these used 9.8 vCPU-hours."]}}